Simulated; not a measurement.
{"formula": "La3Ni2In3", "space_group": "P-62m", "property": "optical response and colour of a metal", "method": {"name": "r²SCAN", "program": "dft", "known_error": "In our tests on 21 metals, its reflectance near 633 nm missed the measured one by 4 percentage points in the median, but by 19 to 28 in copper, TiN and AuAl₂, and in an earlier test by 38 in VN."}, "notes": ["The spectrum is that of independent particles, without local fields or spin–orbit coupling. The free electrons' damping isn't calculated, but taken as 0.1 eV. The transitions between bands are smeared by 0.1 eV, and their lifetimes, which would smooth peaks and dips, are left out.", "A reflectance is a flat surface's at normal incidence, and the colour is that of its mirror reflection in daylight. They and ε are means over polarisations. The film is free-standing and has that mean ε, and the sunlight is AM1.5G. The sphere is far smaller than the wavelength, and a value for a range is a mean over photon energy.", "r²SCAN misplaces the f levels of La, so the transitions from or to them are unreliable.", "The lowest plasmon is taken as the first energy at which ε₁ rises through zero with an ε₂ under 2, or under 5 if that zero is sharp. The strongest peak of energy loss can lie far higher. Over 8 eV ε₁ often grazes zero, so the plasmon can be many eV wide, and another zero could have counted. Its energy hasn't been tested against measurement."], "caution": "The crystal's structure or ground state is in some doubt; see the notes after the results.", "structure": {"cell": {"a": 7.733, "c": 3.873}, "sites": [["La", "3f", 0.4211, 0, 0], ["Ni", "2d", "1/3", "2/3", 0.5], ["In", "3g", 0.7678, 0, 0.5]], "relaxed_in": "r²SCAN", "starting_structure": "a guess, made by putting other elements into a known structure and scaling its cell"}, "values": {"unscreened_plasma_energy_of_free_electrons_eV": 3.28, "least_unscreened_plasma_energy_over_polarisations_eV": 2.71, "polarisation_of_plasmon_and_onset": "along c", "lowest_plasmon_eV": 11.89, "interband_onset_eV": null, "reflectance_percent": {"450 nm": 51, "550 nm": 55, "633 nm": 57, "650 nm": 58}, "permittivity_at_633_nm": {"ε1": -4.2, "ε2": 18}, "interband_ε2": {"0.5 eV": 54, "0.75 eV": 45, "1 eV": 42, "1.25 eV": 36, "1.5 eV": 29, "2 eV": 17, "3 eV": 14, "5 eV": 5.5}, "plasmonic_quality_−ε1/ε2_at_633_nm": 0.24, "colour_CIELAB": {"L*": 79, "a*": 2, "b*": 3, "C*": 4}, "sunlight_absorbed_by_an_opaque_piece_percent": 40, "daylight_through_a_10_nm_film_percent": 27, "width_of_hyperbolic_range_eV": 0.0, "absorption_of_a_small_sphere_in_water_um2_per_um3": {"400 to 700 nm": 17, "700 to 1350 nm": 4.8}, "mean_interband_ε2_from_800_to_2500_nm": 40}, "ground_state": {"method": "r²SCAN", "program": "dft", "energy_above_hull_meV_per_atom": 96, "magnetic_order": "none"}, "notes_on_the_results": {"notes": ["The free electrons' plasma energy is 3.28 eV (2.7 across c and 4.2 along c). The plasmon is given for light polarised along c, where the crystal conducts best. That polarisation's ε₁ first rises through zero at 1.93 eV, but with an ε₂ of 17 that is too damped to count as a plasmon. The lowest zero that is sharp, or has little loss, is the plasmon at 11.89 eV.", "Up to 8 eV, the mean ε₂ of the transitions between bands has a local peak of 11 at 4.0 eV. For light polarised along c, the ε₂ of the transitions between bands is already over 1 at 0.3 eV, the lowest energy that is looked at, so no onset is given. A clear window, in which it stays under 1 just above the plasmon, is looked for only where the plasmon lies under 5 eV.", "At 633 nm, by axis, ε is −6.5 + 18i across c and 0.36 + 17i along c. Depending on the polarisation, it reflects 60% across c and 51% along c, a contrast of 9 points.", "The absorption of a small sphere of it in water has no strong, clear peak between 0.5 and 5 eV, but rises to 94 μm² per μm³ by 5 eV. The sphere's plasmon needs ε₁ near −3.5 and a small ε₂.", "From 0.61 eV to 1.07 eV, ε₁ is negative for one polarisation and positive for another, and that is the widest of several such stretches. But to count as hyperbolic it has to be larger in size than ε₂ in both, and no such range is 0.05 eV wide. Within that stretch it comes nearest at 0.72 eV, where ε is 14 + 49i across c and −14 + 38i along c.", "The remaining notes are on the crystal's structure and ground state.", "Another structure of this formula, one from OQMD in space group C2/m, lies 73 meV per atom below the crystal."]}, "run_times": {"this_property": ["r²SCAN single point with independent-particle optics (8 atoms, 396 k-points, 158 bands, k·p interpolation between the k-points): 2.3 min on 4 vCPUs (Intel Xeon)."]}}